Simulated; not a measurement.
{"step": "CCN* → C2* + N*", "face": "tetragonal MoSi₂(112)", "about": "Part of a survey of atoms and small clusters of C, B, Si and P, some with N or O, which a precursor or co-reactant might leave in the thermal atomic layer deposition of MoSi2 on itself. The slab was cut from the crystal at rev-vdW-DF2's lattice (a = 3.215, c = 7.867 Å), and is 8.3 Å thick, with its lowest 57% of atoms held and Si outermost. In rev-vdW-DF2 it had the lowest surface energy of 19 endings of 9 low-index faces that aren't polar, each in its smallest cell, at chemical potentials midway between those of the film's equilibria with its two neighbouring solids. In rev-vdW-DF2's tests of this slab with Cl, CO and an adatom, a finer k-mesh than the energies' moved an energy of adsorption by up to 0.02 eV (1.8%), a wider cell (where the site was the same) by 0.03 eV (2.3%), and more held layers by 0.09 eV (7.4%), where the percentages are of those energies' mean size. Its outer atoms shift off their symmetric places, in patterns that lie within 0.02 eV a cell of one another. The film is taken to be this form of the crystal, though it may grow in another, or be amorphous.", "method": "Plane-wave PAW DFT in our DFT code. rev-vdW-DF2 made the structures and vibrations, from starts that learned potentials proposed, and r²SCAN+rVV10, optB88-vdW and RPBE are single points on those structures. optB88-vdW is close kin to rev-vdW-DF2, so their agreement shows little, and RPBE has no dispersion, so it binds large fragments too weakly. A star marks what is adsorbed. Each fragment is alone in its cell on a clean face, where a film that grows is crowded and rough. Energies are electronic, with no zero-point energy unless they say so. The slab is Mo24Si60, with its lowest 48 atoms held, in a cell of 1.24 nm² by 22.5 Å, with a dipole correction. Its k-mesh is 2×2 shifted for structures and 3×3 for energies, which are extrapolated from a Gaussian smearing of 0.2 eV. Each energy had a search for lower electronic states. rev-vdW-DF2's also tested for a magnet, and the other methods have spin only where it found one. Wavenumbers are with the slab held still, so by the reduced mass the stretch of a bond to one of its atoms is too low, by up to about half where that atom is much the lighter. Reactants and products are each at their lowest found, and apart, from runs that aren't among those timed here. Atoms count as bonded within 1.22 times the sum of their covalent radii plus 0.1 Å, and hollows of different stacking aren't told apart.", "search": "The learned potential PET-MAD began 18 scans and 40 guesses with the bonds half made, and refined the lowest, which it also tried at 24 other places. Another learned potential climbed from 32 copies of the lowest tops. DFT tried 2 of the lowest paths, and a lower one may exist. Moves between sites and conformers are taken to be faster than the step. One calculator jumped between all these structures, which is the likely cause of any warning on its trajectory's energy.", "known_errors": ["Against 15 barriers of small molecules on Ru, Rh, Ir and NiAl, derived from measurements (three are those of functionals that match molecular beams, one of them RPBE), the mean absolute error was 0.41 eV (46% of the mean size) in rev-vdW-DF2, 0.50 (55%) in r²SCAN+rVV10, 0.35 (39%) in optB88-vdW and 0.16 (18%) in RPBE. On average rev-vdW-DF2 put the 7 from the gas 0.56 eV (77%) too low, the 5 splittings on the surface 0.29 eV (31%) too low and the 3 recombinations 0.28 eV (22%) too high. In rev-vdW-DF2, 29 differences between them of over 0.2 eV (0.87 on average) were 58% off, and 86% had the right sign. So rev-vdW-DF2 missed our pass mark (0.2 eV and 25%, with differences under 50% off and 85% right in sign). RPBE met it. Trends between faces are barely tested. No measured case had a halogen, a precursor or a large ligand, or was on Mo or a silicide.", "No measured case had B, Si, P, a bare cluster or a C–C scission, and the error in an energy of formation grows with each atom.", "A random 162 steps were searched again on PET-MAD alone, about three times as hard and from another seed. In rev-vdW-DF2 its top was over 0.1 eV lower (about 14% of a typical barrier) in 24, and that much higher in 11. Only 10 of the lower ones were converged saddles that lead to the products, and those were at most 0.5 eV lower.", "As a test of the program alone, VASP made r²SCAN+rVV10 single points on the same structures for 1099 steps of smaller fragments without spin. Its barriers differed from our DFT code's by a mean 0.004 eV (0.6% of their mean size), and by at most 0.03."], "outcome": "The top is a saddle that was converged on DFT's forces, with a negative curvature along its mode. DFT relaxations from its two sides gave the structures before and after it. Those could stop at 0.05 eV/Å, so either may be a shelf and no true minimum.", "top_above_the_reactants_eV": {"rev-vdW-DF2": 1.72, "r²SCAN+rVV10": 1.86, "optB88-vdW": 1.7, "RPBE": 2.09, "range": "0.39 eV, 21% of their mean size (0.16 eV without RPBE)"}, "reaction_energy_eV": {"rev-vdW-DF2": 0.38, "r²SCAN+rVV10": 0.45, "optB88-vdW": 0.3, "RPBE": 0.61, "range": "0.31 eV, 71% of their mean size (0.15 eV without RPBE)", "signs": "agree"}, "rates": {"about": "By transition-state theory, at kT/h over the highest in free energy of the top and the two sides, with no tunnelling, diffusion or count of equivalent paths. Where two fragments meet, a constant is per site, and is to be multiplied by both coverages. The adsorbate's atoms vibrate harmonically on a rigid slab, with imaginary modes and those under 50 cm⁻¹ raised to that, which understates the entropy of what is loosely bound.", "°C": [200, 300, 400], "forward": {"rev-vdW-DF2_zero_point_change_to_the_top_eV": -0.06, "rev-vdW-DF2_prefactor_over_the_top_at_300_°C_per_s": "3.8e+12", "log10_rate_constant_per_s": {"rev-vdW-DF2": [-5.1, -2.0, 0.2], "r²SCAN+rVV10": [-6.6, -3.2, -0.8], "optB88-vdW": [-4.9, -1.8, 0.4], "RPBE": [-9.0, -5.2, -2.6], "range": [4.1, 3.4, 3.0], "range_without_RPBE": [1.7, 1.4, 1.2]}}, "backward": {"rev-vdW-DF2_zero_point_change_to_the_top_eV": -0.03, "rev-vdW-DF2_prefactor_over_the_top_at_300_°C_per_s": "6.4e+12", "log10_rate_constant_per_s": {"rev-vdW-DF2": [-1.2, 1.3, 3.0], "r²SCAN+rVV10": [-1.9, 0.7, 2.5], "optB88-vdW": [-1.8, 0.8, 2.6], "RPBE": [-2.7, 0.1, 2.0], "range": [1.5, 1.2, 1.0], "range_without_RPBE": [0.7, 0.6, 0.5]}}}, "in_rev-vdW-DF2": {"apart": {"CCN*": "C to 1 Mo and 2 Si; C to 1 Mo and 1 Si; N to 1 Si", "C2*": "C to 1 Mo and 2 Si; C to 1 Mo and 1 Si", "N*": "N to 1 Mo and 2 Si"}, "along_the_path": {"before": {"eV_against_the_top_on_the_structures_mesh": -0.62, "parting_C2–N3_Å": 1.44, "bonded": "C to 1 Mo and 2 Si; C to 1 Mo and 1 Si; N to 2 Si"}, "top": {"eV_against_the_top_on_the_structures_mesh": 0.0, "parting_C2–N3_Å": 2.11, "bonded": "C to 1 Mo and 2 Si; C to 1 Mo and 1 Si; N to 3 Si"}, "after": {"eV_against_the_top_on_the_structures_mesh": -0.21, "parting_C2–N3_Å": 2.78, "bonded": "C to 1 Mo and 2 Si; C to 1 Mo and 1 Si; N to 3 Si"}}, "at_the_top": {"bonds_to_the_slab_Å": {"C1–Si(s)": [1.89, 1.99], "C1–Mo(s)": [2.23], "C2–Si(s)": [1.88], "C2–Mo(s)": [2.22], "N3–Si(s)": [1.78, 1.83, 1.93]}, "own_bonds_Å": {"C1–C2": 1.41}, "bader_charge_e": -4.13, "bader_charges_e": {"C1": -1.32, "C2": -0.78, "N3": -2.04}, "work_function_eV": {"clean": 4.58, "with_it": 4.62}, "d_band_centre_of_the_bonded_atoms_when_clean_eV": -0.28, "largest_move_of_a_slab_atom_Å": 0.3, "wavenumbers_cm-1": "202i 327 396 445 492 529 597 639 1177", "structure_Å": "C1 0.00 0.00 0.62; C2 -0.80 -1.16 0.67; N3 -2.81 -0.84 0.14; Mo(s) 0.31 -1.18 -1.25; Si(s) -0.68 1.47 -0.36; Si(s) 1.93 0.25 0.20; Si(s) -1.00 -2.91 0.02; Si(s) -2.20 -0.35 -1.62; Si(s) -3.86 -2.18 -0.37; Si(s) -4.16 0.40 0.06"}}, "doubts": ["Some of these results are doubtful; see the notes after them."], "notes_on_the_results": {"doubts": ["N* moves distant atoms of the slab by up to 0.46 Å, so its energy may include a change of the face itself."]}, "run_times": ["a search for a fragment's poses with the learned potential PET-MAD (87 atoms): 644 s on 16 vCPUs (Intel Xeon).", "a search for a step's saddles with the learned potential PET-MAD (87 atoms): 756 s on 16 vCPUs (AMD EPYC).", "rev-vdW-DF2 search for a saddle and its ends in our DFT code, with the learned potential PET-MAD choosing the steps (87 atoms): 1,432 s on 16 vCPUs (Intel Xeon).", "rev-vdW-DF2 relaxation of a slab in our DFT code (84 atoms): 23 s on 16 vCPUs (AMD EPYC).", "rev-vdW-DF2 single point on a slab in our DFT code, with a search for lower electronic states, 3 runs (84 to 87 atoms): 14 to 207 s each on 16 vCPUs (AMD EPYC).", "r²SCAN+rVV10 single point on a slab in our DFT code, with a search for lower electronic states, 2 runs (84 to 87 atoms): 67 to 153 s each on 16 vCPUs (AMD EPYC, Intel Xeon).", "optB88-vdW single point on a slab in our DFT code, with a search for lower electronic states, 2 runs (84 to 87 atoms): 30 to 36 s each on 16 vCPUs (AMD EPYC).", "RPBE single point on a slab in our DFT code, with a search for lower electronic states, 2 runs (84 to 87 atoms): 15 to 22 s each on 16 vCPUs (AMD EPYC).", "searches for saddles and their ends with a learned potential, and not DFT (87 atoms): 17 s on one shared H100.", "rev-vdW-DF2 force constants of an adsorbate by finite differences in our DFT code (87 atoms): 179 s on 16 vCPUs (AMD EPYC)."]}